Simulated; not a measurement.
{"formula": "CaMg(AsO4)F", "space_group": "C2/c", "property": "point defect", "of": {"defect": "O vacancy", "site": ["O", "8f", 0.179, 0.438, 0.9231]}, "method": {"name": "r²SCAN supercell at one k-point, searched from several starting structures in PBEsol, corrected for its size, and set against HSE06's band edges", "program": "VASP 6.6.1, with our DFT code for the band edges and the permittivity, and pydefect 0.10.1 for the correction", "known_error": "Seven anion vacancies' levels were 0.6 eV from measured ones on average; formation energies were 0.5 eV off for Schottky and Frenkel pairs, nearly all in halides, and a like calculation of neutral oxygen vacancies was 0.8 eV off."}, "notes": ["The remaining notes are on the crystal's structure and ground state.", "The gap in r²SCAN is typically 20 to 30% too narrow, by our tests."], "caution": "Some of these results are doubtful; see the notes after them.", "structure": {"cell": {"a": 6.698, "b": 8.944, "c": 7.066, "beta": 113.42}, "sites": [["Ca", "4e", 0, 0.3322, 0.25], ["Mg", "4a", 0, 0, 0], ["As", "4e", 0, 0.6787, 0.25], ["O", "8f", 0.1133, 0.2151, 0.6203], ["O", "8f", 0.179, 0.438, 0.9231], ["F", "4e", 0, 0.0818, 0.25]], "relaxed_in": "r²SCAN", "starting_structure": "a measured one from the Crystallography Open Database"}, "values": {"host_band_gap_eV": 6.32, "stable_charges": [2, 0], "further_charges_may_be_stable": true, "transition_levels": [{"charges": "+2/0", "above_valence_band_eV": 2.68, "below_conduction_band_eV": 3.63}], "formation_energy_with_fermi_level_at_valence_band_top_eV": {"+2": -4.7, "+1": -1.56, "0": 0.67}, "formation_energy_with_fermi_level_in_mid_gap_eV": 0.67, "growth_for_these_energies": {"favours_the_defect": "most", "chemical_potentials_from_elements_at_0_K_eV": {"O": -2.44}, "in_equilibrium_with": ["elemental As", "solid CaF₂ from the Materials Project", "solid Ca₅(AsO₄)₃F from the Materials Project", "solid MgO from the Materials Project"]}, "opposite_growth": {"chemical_potentials_from_elements_at_0_K_eV": {"O": -1.1}, "in_equilibrium_with": ["O₂ gas at 1000 K and 1 bar"], "adds_to_formation_energy_eV": 1.34}, "capture_of_a_carrier": {"charge_before": 2, "captures": "electron", "zero_phonon_line_eV": 3.18, "relaxation_energy_eV": 2.69, "mean_phonon_energy_meV": 21, "huang_rhys_factor": 126.7, "classical_barrier_to_nonradiative_capture_eV": 0.02, "emission_peak_if_radiative_eV": null, "emission_width_at_300_K_eV": null}}, "ground_state": {"method": "r²SCAN", "program": "our DFT code", "energy_above_hull_meV_per_atom": 0, "magnetic_order": "none"}, "notes_on_the_results": {"notes": ["Charges from +2 to 0 were calculated, in a supercell of 80 atoms whose images lie 10.0 Å apart. There, at one mean-value k-point, away from Γ, VASP relaxed eight defect structures with PBEsol, and then, with r²SCAN, the best at each charge that the defect held. A relaxation stops, often at its first step in the second functional, once it is predicted to gain under 4 meV more in the first or 8 meV in the second, and that gain is counted. One that runs out of steps may have up to 50 meV left. The size correction (after Kumagai and Oba) uses a static permittivity of 7.9 to 15.1 by axis. Of two sites it is on the one that is lowest at a charge of +2, by 1.11 eV in PBEsol. Its other charges were started only there, and on another site its levels may differ.", "Aligned by the mean electrostatic potential, HSE06's valence-band top lies 0.83 eV below r²SCAN's, and its conduction-band bottom 0.39 eV above r²SCAN's, whose gap is 5.10 eV with the supercell's settings. Unless it is said below, a deep level stays put while those edges move, so its depth changes by that edge's shift.", "The level (+2/0) takes more than one electron at once (negative U), and there the charge +1 lies 0.45 eV higher.", "At a charge of +2, its nearest As (at first 1.69 Å away) moves about 0.85 Å outwards. At a charge of 0, its nearest As (at first 1.69 Å away) moves about 0.3 Å inwards.", "At a charge of +2 the defect can capture an electron from the conduction-band bottom, which frees 3.18 eV. The atoms then move, by 9.5 amu^½ Å in mass-weighted distance, and give 2.69 eV to phonons, so the emission peaks at 0.49 eV. Of that relaxation, 0.38 eV is the correction for the cell's size, mostly for the ions' polarisation beyond it. The motion and its forces are only those within the cell. By the forces that set off that motion, the phonons' mean energy is 21 meV, and so the Huang–Rhys factor is 127. That makes the band 0.56 eV wide at half its height in the cold, and 0.90 eV at 300 K. The two states' parabolas cross 0.02 eV up, which is the classical barrier to capture without light. Any error in HSE06's gap passes into these energies. This capture is at the level (+2/+1), 3.13 eV above the valence-band top and 3.18 eV below the conduction-band bottom. That isn't among the levels above, since the state at a charge of +1 misses being stable by 0.45 eV where it comes nearest. In that state, with one unpaired electron and 93% of the atoms' spin on one As and three O, its nearest As (at first 1.69 Å away) moves about 0.05 Å inwards. Stiff modes rule the phonons' mean energy, so the Huang–Rhys factor is a lower bound. By these energies so much of what the capture frees goes to phonons that it would hardly give light, so its peak and width are only for information. The electron is taken from its band's edge, though by this method it first traps itself in this crystal, by 0.97 eV, which would lower the zero-phonon line by as much. In our tests in GaN, this method's emission peaks were 0.15 to 0.9 eV too low.", "No run was made at a negative charge, since the search stops where PBEsol shows no level of the defect's own for more electrons, so such a state isn't ruled out.", "F₂ and O₂ are taken as no richer than at 1000 K and 1 bar, and all else is at 0 K. With the Fermi level less than 2.35 eV above the valence-band top its energy is below zero, so it would form until it had pushed the Fermi level back.", "HSE06 often makes so wide a gap too narrow, by a few tenths of an eV or, in the widest, by over 2 eV, so levels may lie further from one edge or both than is given, and one just inside the true gap may be missed. The edges' error also passes into the formation energies of charged states, and of those with a shallow or localised carrier."]}, "run_times": {"this_property": ["Our DFT code, r²SCAN single point (16 atoms, 48 k-points): 9 s on 4 vCPUs (AMD EPYC).", "Our DFT code, HSE06 single point (16 atoms, 30 k-points): 32 s on 16 vCPUs (AMD EPYC).", "Our DFT code, r²SCAN single point with band energies (16 atoms, 120 k-points, bands at 4 k-points): 16 s on 4 vCPUs (AMD EPYC).", "Our DFT code, r²SCAN DFPT Γ-point phonons, permittivity and Born charges with their ground state (16 atoms, 48 k-points, further k-points of its own for the field's response): 23 s on 16 vCPUs (AMD EPYC).", "pydefect, finite-size charge corrections, 9 runs: 2 to 3 s each on 4 vCPUs, summing to 21 s.", "Its runs, timed or not, include those on the perfect crystal, and any on an element, but not those behind its hull of competing phases."]}}